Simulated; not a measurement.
{"formula": "AlSb", "space_group": "F-43m", "property": "point defect", "of": {"defect": "N on Sb's site"}, "method": {"name": "r²SCAN+rVV10 supercell at one k-point, searched from several starting structures in PBEsol, corrected for its size, and set against HSE06's band edges, with the energies of the states that are stable or nearly so from a larger supercell of 128 atoms", "program": "VASP 6.6.1, with our DFT code for the band edges and the permittivity, and pydefect 0.10.1 for the correction", "known_error": "This sort of defect wasn't checked systematically, but donors' levels deeper than 0.1 eV were 0.4 eV from measured ones on average, and anion vacancies' 0.6 eV; formation energies were 0.5 eV off for Schottky and Frenkel pairs, nearly all in halides, and a like calculation of neutral oxygen vacancies was 0.8 eV off; those tests had no larger supercell."}, "notes": ["Charges from +2 to −4 were calculated, in a supercell of 54 atoms whose images lie 13.1 Å apart. There, at one mean-value k-point, away from Γ, VASP relaxed 20 defect structures with PBEsol, and then, with r²SCAN+rVV10, the best at each charge that the defect held. A relaxation stops, often at its first step in the second functional, once it is predicted to gain under 4 meV more in the first or 8 meV in the second, and that gain is counted. One that runs out of steps may have up to 50 meV left. The size correction (after Kumagai and Oba) uses a static permittivity of 11.4.", "N₂ is taken as no richer than at 1000 K and 1 bar, and all else is at 0 K.", "The remaining notes are on the crystal's structure and ground state.", "The gap in r²SCAN+rVV10 is typically 20 to 30% too narrow, by our tests.", "With spin–orbit coupling a gap in r²SCAN+rVV10 is usually too narrow, so it needn't be nearer the real one than the gap without."], "caution": "Some of these results are doubtful; see the notes after them.", "values": {"host_band_gap_eV": 1.76, "stable_charges": [0, -1, -2], "transition_levels": [{"charges": "0/-1", "above_valence_band_eV": 1.24, "below_conduction_band_eV": 0.52}, {"charges": "-1/-2", "above_valence_band_eV": 1.58, "below_conduction_band_eV": 0.18}], "formation_energy_with_fermi_level_at_valence_band_top_eV": {"0": 3.12, "-1": 4.36, "-2": 5.94, "-3": 8.26}, "formation_energy_with_fermi_level_in_mid_gap_eV": 3.12, "growth_for_these_energies": {"favours_the_defect": "most", "chemical_potentials_from_elements_at_0_K_eV": {"N": -2.88, "Sb": 0.0}, "in_equilibrium_with": ["solid AlN from the Materials Project"]}, "unpaired_electrons": {"0": 0, "-1": 1, "-2": 0}, "capture_of_a_carrier": {"charge_before": -1, "captures": "hole", "zero_phonon_line_eV": 1.24, "relaxation_energy_eV": 0.09, "mean_phonon_energy_meV": null, "huang_rhys_factor": null, "classical_barrier_to_nonradiative_capture_eV": null, "emission_peak_if_radiative_eV": 1.15, "emission_width_at_300_K_eV": 0.16}}, "structure": {"cell": {"a": 6.158}, "sites": [["Al", "4a", 0, 0, 0], ["Sb", "4c", 0.25, 0.25, 0.25]], "relaxed_in": "r²SCAN+rVV10", "starting_structure": "a measured one from the Crystallography Open Database"}, "ground_state": {"method": "r²SCAN+rVV10", "program": "our DFT code", "energy_above_hull_meV_per_atom": 0, "magnetic_order": "none"}, "notes_on_the_results": {"notes": ["Aligned by the mean electrostatic potential, HSE06's valence-band top lies 0.21 eV below r²SCAN+rVV10's, and its conduction-band bottom 0.13 eV above r²SCAN+rVV10's, whose gap is 1.42 eV with the supercell's settings. These values leave out spin–orbit coupling, which narrows the ground state's gap by 0.21 eV. Unless it is said below, a deep level stays put while those edges move, so its depth changes by that edge's shift.", "With r²SCAN+rVV10, VASP also relaxed the states that are stable or nearly so in a larger supercell, of 128 atoms whose images lie 17.4 Å apart, and corrected them likewise. That changed their energies by −0.41 eV at 0, −0.25 eV at −1 and −0.09 eV at −2. The results include those changes, while the structures, the relaxation that follows a capture and any other state's energy are the first cell's. Counting from the valence-band top, the first cell alone gave (0/−1) at 1.08 eV; (−1/−2) at 1.42 eV. A still larger cell might move (0/−1), (−1/−2) and the formation energy by up to as much again, either way.", "At a charge of 0, it has 4 Al at 2.06 Å, where Sb had 4 Al at 2.67 Å. At a charge of −1, with one unpaired electron and 43% of the atoms' spin on one N and two Al, it has 4 Al at 2.04 Å, where Sb had 4 Al at 2.67 Å. At a charge of −2, it has 4 Al at 2.00 Å, where Sb had 4 Al at 2.67 Å, and 4 Al atoms have moved 0.6 to 0.7 Å towards the defect's site.", "At a charge of −1 the defect can capture a hole from the valence-band top, which frees 1.24 eV. The atoms then move, by 1.2 amu^½ Å in mass-weighted distance, and give 0.09 eV to phonons, so the emission peaks at 1.15 eV. They relax too little within the cell for the phonons' energy to be told from noise, but by a classical estimate the band is 0.16 eV wide at half its height at 300 K. As it came, that energy is 30 meV, for a Huang–Rhys factor of 2.9, which is only for information. The two states' parabolas cross 3.8 eV up, which is the classical barrier to capture without light. Any error in HSE06's gap passes into these energies. With so little relaxation the barrier can't be told from noise either. In our tests in GaN, this method's emission peaks were 0.15 to 0.9 eV too low.", "That near the conduction-band bottom, and at so high a charge, (−1/−2) may not lie in the gap at all, given the error of the correction for the cell's size.", "With the Fermi level at the valence-band top, the formation energy is 10.64 eV at a charge of −4. By these runs that charge is never stable, and in a larger cell the defect may not keep it.", "The size correction reaches 1.6 eV in the first supercell, so the energy at a charge of −3 is less sure. An electron that might trap itself beside it wasn't sought. Only the nearest neighbours are listed, so longer bonds may be left out."]}, "run_times": {"this_property": ["Our DFT code, r²SCAN single point, 2 runs (2 atoms): 2 s (6×6×6 k-mesh) and 2 s (9×9×9 k-mesh) on 4 vCPUs (AMD EPYC).", "Our DFT code, r²SCAN single point with band energies, 3 runs (2 atoms): from 2 s (6×6×6 k-mesh, bands at 46 k-points) to 3 s (6×6×6 k-mesh, bands at 19 k-points) on 4 vCPUs (AMD EPYC), summing to 7 s.", "Our DFT code, HSE06 single point with band energies (2 atoms, 6×6×6 k-mesh, bands at 3 k-points): 6 s on 16 vCPUs (AMD EPYC).", "Our DFT code, r²SCAN DFPT Γ-point phonons, permittivity and Born charges with their ground state (2 atoms, 6×6×6 k-mesh, 11×11×11 k-mesh for the density and further k-points of its own for the field's response): 11 s on 4 vCPUs (AMD EPYC).", "pydefect, finite-size charge corrections, 26 runs: 1 to 3 s each on 4 vCPUs, summing to 54 s.", "Its runs, timed or not, include those on the perfect crystal, and any on an element, but not those behind its hull of competing phases."]}}